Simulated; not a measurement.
{"formula": "Pb2Pd(SeO3)2Cl2", "space_group": "P2_1/c", "property": "effective masses", "method": {"name": "r²SCAN without spin–orbit coupling or phonons, as the bare bands' conductivity masses, averaged over each edge's carriers at 300 K", "program": "The DFT code and BoltzTraP2 26.3.1", "known_error": "We have no test on the edges of a gap that may lie between d levels, whose masses depend strongly on the functional."}, "notes": ["A carrier's mass is the harmonic mean over directions.", "The distance to the next band is the least at one k-point, among the states within 0.1 eV of the edge.", "A density-of-states mass gives the effective density of states at 300 K, and can lie under the conductivity mass where a band isn't parabolic.", "Spin–orbit coupling on its heavy atoms can change the masses markedly.", "Coordinates of k are in the reciprocal axes of the conventional cell.", "The remaining notes are on the crystal's structure and ground state.", "In our tests on compounds of Rh, Ir, Pd, Pt or Au with oxygen or a halogen, the gap in r²SCAN was typically 30 to 50% narrower than HSE06's, which may itself be too wide."], "structure": {"cell": {"a": 8.354, "b": 5.285, "c": 13.144, "beta": 124.04}, "sites": [["Pb", "4e", 0.3365, 0.0591, 0.8063], ["Pd", "2a", 0, 0, 0], ["Se", "4e", 0.2894, 0.0371, 0.5258], ["Cl", "4e", 0.0593, 0.5844, 0.6903], ["O", "4e", 0.1723, 0.2003, 0.5807], ["O", "4e", 0.4309, 0.2348, 0.0242], ["O", "4e", 0.4391, 0.6152, 0.1621]], "relaxed_in": "r²SCAN", "starting_structure": "a calculated one from the Materials Project"}, "values": {"electron_mass_mₑ": 2.1, "electron_masses_by_direction_mₑ": {"along b": 1.8, "at 10° from c": 2.1, "at 10° from the normal to the bc plane": 2.6}, "electron_density_of_states_mass_mₑ": 1.8, "effective_density_of_conduction_states_at_300_K_per_cm3": 6e+19, "conduction_bottom_at": "Γ", "distance_to_the_next_conduction_band_eV": 0.1, "hole_mass_mₑ": 1.9, "hole_masses_by_direction_mₑ": {"normal to the ab plane": 1.4, "along b": 2.0, "along a": 2.4}, "hole_density_of_states_mass_mₑ": 1.7, "effective_density_of_valence_states_at_300_K_per_cm3": 5.7e+19, "valence_top_at": "zone-boundary point k = (0.5, 0, 0)", "distance_to_the_next_valence_band_eV": 0.1}, "ground_state": {"method": "r²SCAN", "program": "dft", "energy_above_hull_meV_per_atom": 0, "magnetic_order": "none"}, "run_times": {"this_property": ["r²SCAN single point with band energies, 5 runs (26 atoms, 24 k-points): from 17 s (bands at 39 k-points) to 53 s (bands at 265 k-points) on 16 vCPUs (AMD EPYC), summing to 3.4 min.", "BoltzTraP2, band interpolation and Boltzmann transport (26 atoms, 8 bands, 469 irreducible k-points): 5 s on 4 vCPUs (AMD EPYC).", "Together these used 54 vCPU-minutes."]}}